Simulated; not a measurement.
{"formula": "NiFeCrO4", "space_group": "P2_1", "property": "magnetic ground state among collinear orders", "method": {"name": "r²SCAN+U (U = 2.4 eV on Ni, 2.5 eV on Fe and 1 eV on Cr)", "program": "dft", "known_error": "On oxides and halides with a U in our tests, it told rightly whether a magnet has a net moment or is an antiferromagnet in 158 of 184, missed measured ordered moments by 0.3 μB on average, and gave an order to 10 of 11 that really have none. Its competing phases and elements may have used any of our builds. Put on one zero, their energies agreed within 0.13 meV per atom in nine of ten, but about one magnetic run in fifty ended in another state."}, "notes": ["The moments are spins alone, and a site's is that within a sphere whose radius is about 0.4 of its atom's shortest bond.", "A label such as Ni2 counts that element's sites, in the structure's order.", "In our tests on oxides, the gap in r²SCAN with a U missed measured ones by 0.5 eV on average, and was about as often too wide as too narrow.", "With a U, an order of the d orbitals can distort a crystal far more than it really does."], "caution": "Some of these results are doubtful; see the notes after them.", "values": {"magnetic_order": "ferrimagnetic", "kind_of_order_is_decided_in_this_method": false, "net_moment_μB_per_formula_unit": 3.0, "magnetisation_T": 0.48, "site_moments_μB": {"Ni2": -1.64, "Ni1": -1.64, "Fe2": 3.98, "Fe1": 3.98, "Cr1": 2.42, "Cr2": -2.41, "O3": 0.15, "O2": 0.16, "O6": 0.17, "O1": 0.16, "O7": 0.07, "O4": 0.06, "O8": 0.07, "O5": 0.08}, "list_of_orders": [{"order": "spins opposed in 5/6 of the Cr–Fe pairs at 2.96 Å and 3/4 of the Fe–Ni pairs at 3.38 Å", "energy_meV_per_magnetic_atom": -57}, {"order": "the ground state's order (spins opposed in half of the Cr–Fe pairs at 2.96 Å and all of the Fe–Ni pairs at 3.38 Å)", "energy_meV_per_magnetic_atom": -56}, {"order": "Fe opposed to Ni and Cr (spins opposed in all of the Cr–Fe pairs at 2.96 Å and all of the Fe–Ni pairs at 3.38 Å)", "energy_meV_per_magnetic_atom": -55}, {"order": "Fe and Cr opposed to Ni (spins opposed in none of the Cr–Fe pairs at 2.96 Å and all of the Fe–Ni pairs at 3.38 Å)", "energy_meV_per_magnetic_atom": -54}, {"order": "Cr opposed to Ni and Fe (spins opposed in all of the Cr–Fe pairs at 2.96 Å and none of the Fe–Ni pairs at 3.38 Å)", "energy_meV_per_magnetic_atom": -49}, {"order": "parallel spins", "energy_meV_per_magnetic_atom": 0}]}, "measured": ["Measured on NiFeCrO4 (spinel, Fd-3m): saturation moment per atom 0.086 μB.", "Measured on NiFeCrO4 (Fd-3m): saturation moment per atom 0.11 μB (per formula unit, saturation at 0 K, magnetization).", "Measured on NiFeCrO4 (spinel, Fd-3m): saturation moment per atom 0.057 μB.", "Measured on NiFeCrO4 (spinel, Fd-3m): saturation moment per atom 0.057 μB (4 K)."], "structure": {"cell": {"a": 5.888, "b": 8.442, "c": 5.922, "beta": 91.72}, "sites": [["Ni", "2a", 0.2425, 0, 0.2378], ["Ni", "2a", 0.2427, 0.7507, 0.7428], ["Fe", "2a", 0.0003, 0.6258, 0.25], ["Fe", "2a", 0.2589, 0.3699, 0.4874], ["Cr", "2a", 0.2578, 0.3809, 0.9875], ["Cr", "2a", 0.5, 0.1257, 0.7516], ["O", "2a", 0.0249, 0.3636, 0.7328], ["O", "2a", 0.0249, 0.3874, 0.2263], ["O", "2a", 0.2485, 0.1303, 0.5158], ["O", "2a", 0.2481, 0.6171, 0.0153], ["O", "2a", 0.2605, 0.1456, 0.9773], ["O", "2a", 0.2616, 0.6105, 0.4756], ["O", "2a", 0.4874, 0.3627, 0.7461], ["O", "2a", 0.4872, 0.3884, 0.2396]], "relaxed_in": "r²SCAN+U (U = 2.4 eV on Ni, 2.5 eV on Fe and 1 eV on Cr)", "starting_structure": "a calculated one from the Open Quantum Materials Database"}, "ground_state": {"method": "r²SCAN+U", "program": "dft", "energy_above_hull_meV_per_atom": 96}, "notes_on_the_results": {"notes": ["By their coarse meshes of k-points, the list's energies can be several meV off.", "The crystal's relaxation began in space group P4_122 with 28 atoms in the primitive cell, and didn't keep that symmetry.", "The crystal lies 96 meV per atom above another structure of this formula, one from our own calculations in space group Imma.", "The magnetic order is undecided, since the lowest states are too close to rank with confidence. One of them has opposed spins and no net moment, and the values are for another. Spins are opposed in all of the Cr1–Cr2 pairs at 2.93 Å and in all of the Cr2–Fe2 pairs at 2.93 Å.", "This is the lowest state found from 73 collinear starts. The list's distances and energies, per Ni or Fe or Cr atom, are from rougher runs with fewer k-points, on the structure relaxed from parallel spins. With the two compared states relaxed and with the full k-points, this state lies 63 meV per Ni or Fe or Cr atom below parallel spins. The order that is lowest in the list was relaxed too, and ended clearly higher. The list leaves out further states, from −52 up.", "The electrons with a U may settle in several states, and this is the lowest that a search found in this cell. The orbitals with a U have less symmetry than the starting structure, and the atoms were free to follow. A run that starts from free atoms' orbitals, with high parallel spins, ends instead in another insulating state. That lies 3 meV per atom above the lowest state that a search of the orbitals finds, with both on a starting guess that a learned potential had relaxed and DFT hadn't."]}}